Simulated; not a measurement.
{"formula": "LuVO4", "space_group": "I4_1/amd", "property": "relaxed structure and ground state", "method": {"name": "vdW-DF3-opt2", "program": "VASP 6.6.1", "in_general": "The crystal is relaxed with density functional theory in VASP, a plane-wave PAW code, using vdW-DF3-opt2, a nonlocal van der Waals functional, with spin. DFT starts from a learned potential's guess (PET-MAD or PET-OMat) where that lies near the starting structure, and from the starting structure too where the guess goes far. A few collinear magnetic orders are tried wherever a moment survives, and the relaxation keeps the starting symmetry unless such an order lowers it. All this is at 0 K, for perfectly ordered crystals, without zero-point energy, spin–orbit coupling or a Hubbard U. VASP gives the energies, forces and stresses, and our own optimiser moves the atoms and the cell, with the stress corrected for the finite cutoff."}, "values": {"volume_Å3_per_atom": 12.83, "density_g_per_cm3": 6.25, "formation_energy_eV_per_atom": -3.173, "band_gap_eV": 2.87, "least_direct_gap_eV": 2.87, "magnetic_order": "none"}, "structure": {"origin_choice": 2, "cell": {"a": 7.034, "c": 6.223}, "sites": [["Lu", "4a", 0, 0.75, 0.125], ["V", "4b", 0, 0.25, 0.375], ["O", "16h", 0, 0.0626, 0.1992]], "relaxed_in": "vdW-DF3-opt2", "starting_structure": "a measured one from the Crystallography Open Database", "before_relaxation": {"space_group": "I4_1/amd", "origin_choice": 2, "cell": {"a": 7.023, "c": 6.23}, "sites": [["Lu", "4a", 0, 0.75, 0.125], ["V", "4b", 0, 0.25, 0.375], ["O", "16h", 0, 0.0638, 0.2039]]}}, "measured": ["Measured at 298 K: a = 7.023 Å and c = 6.230 Å (Patwe et al., American Mineralogist, 2009; COD 9013518). The relaxed volume is 0.2% larger. In the measured cell, the relaxed fractional coordinates put every atom within 0.03 Å of its measured place."], "notes_on_the_results": {"notes": ["Relaxed LuVO₄: space group I4_1/amd, 12 atoms in the primitive cell, 12.83 Å³ per atom, 6.25 g/cm³", "Neighbours: Lu has 8 O (4 at 2.25 and 4 at 2.41 Å) [distorted LuO₈ triangular dodecahedron]. V has 4 O at 1.71 Å [VO₄ tetrahedron, angles 101 to 114°]. O has 1 V at 1.71 Å and 2 Lu at 2.25 and 2.41 Å. The shortest Lu–V distance is 3.11 Å, Lu–Lu 3.85 Å and V–V 3.85 Å.", "Formation energy: −3.173 eV per atom, from hcp Lu (space group P6_3/mmc), bcc V (space group Im-3m) and O₂ molecules.", "Magnetism: no moments survive from a start with parallel spins.", "Band gap (vdW-DF3-opt2): 2.87 eV, direct, at Γ."]}, "run_times": {"this_calculation": ["VASP, vdW-DF3-opt2 single point, 2 runs (12 atoms): 62 s (5×5×5 k-mesh) and 68 s (3×3×3 k-mesh, spin-polarised, light settings) on 16 vCPUs (AMD EPYC).", "The learned potential PET-OMat, finite-difference Hessian to precondition DFT's relaxation (12 atoms): 10 s on 4 vCPUs (AMD EPYC).", "VASP, vdW-DF3-opt2 relaxation (12 atoms, 3×3×3 k-mesh, 4 steps): 1.8 min on 16 vCPUs (AMD EPYC).", "VASP, vdW-DF3-opt2 single point with band energies (12 atoms, 4×4×4 k-mesh, bands at 64 k-points): 98 s on 16 vCPUs (AMD EPYC).", "Together these used 91 vCPU-minutes."]}}